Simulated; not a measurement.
{"formula": "Sc2Mn3Si", "space_group": "P6_3/mmc", "property": "Bader charges", "method": {"name": "r²SCAN, with Bader's analysis of the density", "program": "our DFT code", "known_error": "In our tests on over 100 crystals, our DFT code's and VASP's mean charges of an element differed by 0.01 e in the median, and by about 0.3 e at most, in perchlorates, where our DFT code's match a calculation with all the electrons."}, "notes": ["A Bader charge is not an oxidation state: in a salt it's usually smaller, and in an alloy it also counts how the atoms share the space.", "Our own script averages the atoms' charges, and gives any maximum of the density on a bond between two like atoms of a non-metal or metalloid to those atoms.", "Electrons between the atoms, as in an electride, count as an atom's unless the density has a maximum there.", "The remaining notes are on the crystal's structure and ground state.", "r²SCAN can give a metal moments that are too large, or that the real one lacks, and can choose the wrong order.", "r²SCAN's large moments on Mn made several metals' volumes over 5% too large in our tests."], "caution": "The crystal's structure or ground state is in some doubt; see the notes after the results.", "structure": {"cell": {"a": 5.182, "c": 8.314}, "sites": [["Sc", "4f", "1/3", "2/3", 0.0631], ["Mn", "6h", 0.8311, 0.6622, 0.25], ["Si", "2a", 0, 0, 0]], "relaxed_in": "r²SCAN", "starting_structure": "a calculated one from the Materials Project"}, "values": {"mean_charges_e": {"Sc": 1.44, "Mn": -0.5, "Si": -1.37}, "mean_basin_volumes_Å3": {"Sc": 11.7, "Mn": 17.2, "Si": 21.5}}, "ground_state": {"method": "r²SCAN", "program": "our DFT code", "energy_above_hull_meV_per_atom": 39, "magnetic_order": "ferrimagnetic"}, "notes_on_the_results": {"notes": ["The remaining notes are on the crystal's structure and ground state.", "A non-collinear magnetic order, of which none was calculated, is likely to be lower.", "In its magnetic order, a distortion strains the crystal by up to 1.9% and shifts atoms by up to 0.03 Å, which is averaged out in the structure that is given."]}, "run_times": {"this_property": ["Our DFT code, r²SCAN single point with Bader charges (12 atoms, 500 k-points, spin-polarised): 45 s on 16 vCPUs (AMD EPYC)."]}}